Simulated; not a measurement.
{"formula": "CuBr", "space_group": "F-43m", "property": "the optical frequencies, with the atoms that move in each", "method": {"name": "lattice dynamics at Γ, starting from the crystal as relaxed in PBE+D3", "program": "our DFT code", "run_in": "PBE+D3", "as_run": ["Our DFT code calculated the vibrations at Γ by perturbation theory in PBE+D3, for the relaxed crystal."], "in_general": "The harmonic frequencies at the zone centre of the primitive cell are calculated in the ground state's own method and magnetic order, for a metal or an insulator. They leave out the longitudinal shift, anharmonicity and the rest of the zone, so they can't show that a crystal is stable. Against 15 or more crystals' measurements, r²SCAN's and HSE06's highest frequency was typically 2 or 3% off, more if soft. Our DFT code gives the force constants, or VASP the forces on displaced atoms, from which our own scripts take them. The scripts impose the crystal's symmetry and the acoustic sum rule, and find the modes."}, "notes": ["Our DFT code calculated the vibrations at Γ by perturbation theory in PBE+D3, for the relaxed crystal."], "values": {"lowest_optical_vibration_at_Γ_in_cm⁻¹": 140, "highest_vibration_at_Γ_without_the_longitudinal_shift_in_cm⁻¹": 140}, "structure": {"cell": {"a": 5.626}, "sites": [["Cu", "4a", 0, 0, 0], ["Br", "4c", 0.25, 0.25, 0.25]], "relaxed_in": "PBE+D3", "starting_structure": "a measured one from the Crystallography Open Database"}, "notes_on_the_results": {"notes": ["Optical vibrations at Γ in cm⁻¹: 140 (×3). Its kinetic energy is 56% Cu and 44% Br. In a polar crystal these are the transverse frequencies.", "Each element's frequency in cm⁻¹, if one of its atoms moved in every primitive cell, all in step, with the other atoms held, as a root mean square over sites and directions: Cu 105 and Br 93. That leaves out the forces between an atom and its own copies, the nearest 4.0 Å away, so an atom that moved alone could be far faster. The root mean square of all the frequencies at Γ, with the three acoustic ones as zero, is 99 cm⁻¹."]}, "run_times": {"this_calculation": ["Our DFT code, PBE+D3 DFPT Γ-point phonons with their ground state (2 atoms, 1,024 k-points): 12 s on 4 vCPUs (Intel Xeon)."]}}